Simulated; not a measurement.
{"formula": "Ce3AgSiS7", "space_group": "P6_3", "property": "Bader charges", "method": {"name": "r²SCAN, with Bader's analysis of the density", "program": "our DFT code", "known_error": "In our tests on over 100 crystals, our DFT code's and VASP's mean charges of an element differed by 0.01 e in the median, and by about 0.3 e at most, in perchlorates, where our DFT code's match a calculation with all the electrons."}, "notes": ["Sites are numbered by element in the order of the structure's list, and are given only where an element's atoms differ by 0.05 e or more.", "A Bader charge is not an oxidation state: in a salt it's usually smaller, and in an alloy it also counts how the atoms share the space.", "Our own script averages the atoms' charges, and gives any maximum of the density on a bond between two like atoms of a non-metal or metalloid to those atoms.", "The remaining notes are on the crystal's structure and ground state.", "r²SCAN leaves the 4f electron of trivalent Ce at the Fermi level, which can make an insulator a metal. A partly filled 4f shell has several states in r²SCAN, and a calculation can end in one that is up to 0.1 eV per atom above the lowest.", "r²SCAN can choose the wrong magnetic order, or give one to a crystal that really has none."], "caution": "Some of these results are doubtful; see the notes after them.", "structure": {"cell": {"a": 10.39, "c": 5.79}, "sites": [["Ag", "2a", 0, 0, 0], ["Ce", "6c", 0.1239, 0.3599, 0.4527], ["Si", "2b", "1/3", "2/3", 0.8638], ["S", "2b", "1/3", "2/3", 0.2274], ["S", "6c", 0.0894, 0.2655, 0.9676], ["S", "6c", 0.117, 0.5913, 0.7221]], "relaxed_in": "r²SCAN", "starting_structure": "a calculated one from the Materials Project"}, "values": {"mean_charges_e": null}, "ground_state": {"method": "r²SCAN", "program": "our DFT code", "energy_above_hull_meV_per_atom": 0, "magnetic_order": "antiferromagnetic", "kind_of_order_is_decided_in_this_method": false}, "notes_on_the_results": {"notes": ["A run for this analysis departs from the ground state's: a moment differs by 1.98 μB. So one of the two isn't converged, or they are in different states. For that reason its figures, which follow, don't count as the crystal's values.", "Bader charges, in e, as each element's mean: Ag +0.25, Ce +1.92, Si +2.70 and S −1.25.", "Where an element's atoms differ, their charges by site are: S1 −1.37, S2 −1.12 and S3 −1.33.", "The atoms' regions have mean volumes, in Å³, of: Ag 17.5, Ce 20.1, Si 5.5 and S 26.8.", "The remaining notes are on the crystal's structure and ground state.", "The magnetic order is undecided, since the lowest states are too close to rank with confidence.", "Beside the open 4f shell of trivalent Ce, the gap in r²SCAN usually opens at the 4f levels, and one of this size was typically a third of HSE06's in our tests."]}, "run_times": {"this_property": ["Our DFT code, r²SCAN single point with Bader charges, with its SCF unconverged (24 atoms, 112 k-points, spin-polarised): 47 min on 16 vCPUs (Intel Xeon).", "Our DFT code, r²SCAN single point with Bader charges (24 atoms, 112 k-points, spin-polarised): 51 min on 32 vCPUs (AMD EPYC).", "Together these used 40 vCPU-hours."]}}